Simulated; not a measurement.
{"formula": "KNa3Rh2O6", "space_group": "C2/m", "property": "magnetic ground state among collinear orders", "method": {"name": "r²SCAN", "program": "dft", "known_error": "On oxides and halides that come out as metals without a U in our tests, it told rightly whether a magnet has a net moment or is an antiferromagnet in 25 of 44, and gave moments to 32 of 38 that have no magnetic order. Its competing phases and elements may have used any of our builds. Put on one zero, their energies agreed within 0.13 meV per atom in nine of ten, but about one magnetic run in fifty ended in another state."}, "notes": ["The moments are spins alone, and a site's is that within a sphere whose radius is about 0.4 of its atom's shortest bond. That holds only a third to three quarters of a 4d or 5d ion's spin.", "A label such as O1 counts that element's sites, in the structure's order.", "Without a U, r²SCAN can turn an insulating oxide or halide with moments into a metal.", "r²SCAN can give a metal moments that are too large, or that the real one lacks, and can choose the wrong order."], "caution": "Some of these results are doubtful; see the notes after them.", "structure": {"cell": {"a": 5.418, "b": 9.513, "c": 5.921, "beta": 111.09}, "sites": [["K", "2a", 0, 0, 0], ["Na", "2d", 0, 0.5, 0.5], ["Na", "4g", 0, 0.3402, 0], ["Rh", "4h", 0, 0.1667, 0.5], ["O", "4i", 0.2143, 0, 0.6923], ["O", "8j", 0.2399, 0.1912, 0.3039]], "relaxed_in": "r²SCAN", "starting_structure": "a calculated one from the Open Quantum Materials Database"}, "values": {"magnetic_order": "antiferromagnetic", "kind_of_order_is_decided_in_this_method": false, "net_moment_μB_per_formula_unit": 0.0, "site_moments_μB": {"Rh": [0.48, -0.48], "O1": [0.12, -0.12], "O2": [0.12, -0.12]}, "list_of_orders": [{"order": "the ground state's order (spins opposed in none of the Rh–Rh pairs at 3.14 Å, none at 3.17 Å and all at 5.78 Å)", "energy_meV_per_magnetic_atom": -0.6}, {"order": "parallel spins", "energy_meV_per_magnetic_atom": 0}, {"order": "spins opposed in 1/4 of the Rh–Rh pairs at 3.14 Å, half at 3.17 Å and 3/4 at 5.78 Å", "energy_meV_per_magnetic_atom": 38}, {"order": "spins opposed in none of the Rh–Rh pairs at 3.14 Å, all at 3.17 Å and all at 5.78 Å", "energy_meV_per_magnetic_atom": 39}, {"order": "spins opposed in all of the Rh–Rh pairs at 3.14 Å, none at 3.17 Å and none at 5.78 Å (0.2 μB on Rh)", "energy_meV_per_magnetic_atom": 77}]}, "ground_state": {"method": "r²SCAN", "program": "dft", "energy_above_hull_meV_per_atom": 26}, "notes_on_the_results": {"notes": ["By their coarse meshes of k-points, the list's energies can be several meV off.", "The magnetic order is undecided, since the lowest states are too close to rank with confidence. One of them has a net moment of 2.0 μB per formula unit, and the values are for another. Spins are parallel out to 5.47 Å, and opposed in all of the Rh–Rh pairs at 5.78 Å and in all at 5.92 Å. The spins form alternating (001) layers, 5.5 Å apart.", "This is the lowest state found from 14 collinear starts. The list's distances and energies, per Rh, are from rougher runs with fewer k-points, on the structure relaxed from parallel spins. With the full k-points, and relaxed only where that promised a gain, this state lies 0.5 meV per Rh below parallel spins. Relaxing this order promised next to no gain, so its structure is the one to which the parallel start relaxed. The list leaves out further states, from +40 up.", "The ground state leaves out spin–orbit coupling, which is strong on Rh, and can change or remove the moments, and with them the order and any gap."]}}